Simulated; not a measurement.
{"step": "MoO2(C2H5)F* + H* → MoO2F* + C2H6*", "face": "Mo(110)", "about": "Part of a network of reactions for the thermal atomic layer deposition of Mo on itself. The slab was cut from the crystal at rev-vdW-DF2's lattice (a = 3.149 Å), and is 6.7 Å thick, with its lowest 50% of atoms held. In rev-vdW-DF2's tests of this slab with Cl, CO and an adatom, a finer k-mesh than the energies' moved an energy of adsorption by up to 0.03 eV (1.5%), a wider cell (where the site was the same) by 0.02 eV (0.8%), and more held layers by 0.02 eV (0.9%), where the percentages are of those energies' mean size. ", "method": "Plane-wave PAW DFT in our DFT code. rev-vdW-DF2 made the structures and vibrations, from starts that learned potentials proposed, and r²SCAN+rVV10, optB88-vdW and RPBE are single points on those structures. optB88-vdW is close kin to rev-vdW-DF2, so their agreement shows little, and RPBE has no dispersion, so it binds large fragments too weakly. A star marks what is adsorbed. Each fragment is alone in its cell on a clean face, where a film that grows is crowded and rough. Energies are electronic, with no zero-point energy unless they say so. The slab is Mo64, with its lowest 32 atoms held, in a cell of 1.12 nm² by 25 Å, with a dipole correction. Its k-mesh is 2×2 shifted for structures and 3×3 for energies, which are extrapolated from a Gaussian smearing of 0.2 eV. Each energy had a search for lower electronic states. rev-vdW-DF2's also tested for a magnet, and the other methods have spin only where it found one. Wavenumbers are with the slab held still, so by the reduced mass the stretch of a bond to one of its atoms is too low, by up to about half where that atom is much the lighter. Reactants and products are each at their lowest found, and apart, from runs that aren't among those timed here. Atoms count as bonded within 1.22 times the sum of their covalent radii plus 0.1 Å, and hollows of different stacking aren't told apart.", "search": "The learned potential PET-MAD began 18 scans and 40 guesses with the bonds half made, and refined the lowest, which it also tried at 24 other places. Another learned potential climbed from 32 copies of the lowest tops. DFT tried 2 of the lowest paths, and a lower one may exist. Moves between sites and conformers are taken to be faster than the step. One calculator jumped between all these structures, which is the likely cause of any warning on its trajectory's energy.", "known_errors": ["Against 15 barriers of small molecules on Ru, Rh, Ir and NiAl, derived from measurements (three are those of functionals that match molecular beams, one of them RPBE), the mean absolute error was 0.41 eV (46% of the mean size) in rev-vdW-DF2, 0.50 (55%) in r²SCAN+rVV10, 0.35 (39%) in optB88-vdW and 0.16 (18%) in RPBE. On average rev-vdW-DF2 put the 7 from the gas 0.56 eV (77%) too low, the 5 splittings on the surface 0.29 eV (31%) too low and the 3 recombinations 0.28 eV (22%) too high. In rev-vdW-DF2, 29 differences between them of over 0.2 eV (0.87 on average) were 58% off, and 86% had the right sign. So rev-vdW-DF2 missed our pass mark (0.2 eV and 25%, with differences under 50% off and 85% right in sign). RPBE met it. Trends between faces are barely tested. No measured case had a halogen, a precursor or a large ligand, or was on Mo or a silicide.", "In all 26 whole reactions that were checked against tabulated enthalpies (of metal halides, carbonyls and RuO₄), all four methods put the way from the gaseous precursor to the film too far uphill, by a mean 1.6 to 1.9 eV a molecule (47% to 57% of the mean size). Their spread doesn't show this error, and how it's shared among the steps is unknown.", "A random 162 steps were searched again on PET-MAD alone, about three times as hard and from another seed. In rev-vdW-DF2 its top was over 0.1 eV lower (about 14% of a typical barrier) in 24, and that much higher in 11. Only 10 of the lower ones were converged saddles that lead to the products, and those were at most 0.5 eV lower.", "As a test of the program alone, VASP made r²SCAN+rVV10 single points on the same structures for 1099 steps of smaller fragments without spin. Its barriers differed from our DFT code's by a mean 0.004 eV (0.6% of their mean size), and by at most 0.03."], "outcome": "The top is a saddle that was converged on DFT's forces, with a negative curvature along its mode. DFT relaxations from its two sides gave the structures before and after it. Those could stop at 0.05 eV/Å, so either may be a shelf and no true minimum. It's the highest point of a path of several stages, not all of which DFT followed.", "top_above_the_reactants_eV": {"rev-vdW-DF2": 0.71, "r²SCAN+rVV10": 0.77, "optB88-vdW": 0.7, "RPBE": 0.5, "range": "0.27 eV, 40% of their mean size (0.07 eV without RPBE)"}, "reaction_energy_eV": {"rev-vdW-DF2": 0.25, "r²SCAN+rVV10": 0.36, "optB88-vdW": 0.18, "RPBE": -0.16, "range": "0.52 eV, 219% of their mean size (0.18 eV without RPBE)", "signs": "differ, but only by RPBE's"}, "rates": {"about": "By transition-state theory, at kT/h over the highest in free energy of the top and the two sides, with no tunnelling, diffusion or count of equivalent paths. Where two fragments meet, a constant is per site, and is to be multiplied by both coverages. The adsorbate's atoms vibrate harmonically on a rigid slab, with imaginary modes and those under 50 cm⁻¹ raised to that, which understates the entropy of what is loosely bound.", "°C": [200, 300, 400], "forward": {"rev-vdW-DF2_zero_point_change_to_the_top_eV": 0.04, "rev-vdW-DF2_prefactor_over_the_top_at_300_°C_per_s": "2.3e+13", "log10_rate_constant_per_s": {"rev-vdW-DF2": [5.4, 6.8, 7.8], "r²SCAN+rVV10": [4.7, 6.3, 7.4], "optB88-vdW": [5.4, 6.9, 7.9], "RPBE": [7.6, 8.6, 9.4], "range": [2.9, 2.3, 2.0], "range_without_RPBE": [0.7, 0.6, 0.5]}}, "backward": {"rev-vdW-DF2_zero_point_change_to_the_top_eV": -0.1, "rev-vdW-DF2_prefactor_over_the_top_at_300_°C_per_s": "5.3e+10", "log10_rate_constant_per_s": {"rev-vdW-DF2": [6.9, 7.6, 8.0], "r²SCAN+rVV10": [7.5, 8.0, 8.4], "optB88-vdW": [6.2, 7.0, 7.5], "RPBE": [4.8, 5.8, 6.5], "range": [2.7, 2.2, 1.9], "range_without_RPBE": [1.3, 1.0, 0.9]}}}, "in_rev-vdW-DF2": {"apart": {"MoO2(C2H5)F*": "Mo to 4 Mo; C to 1 Mo; H to 1 Mo; O to 3 Mo (×2)", "H*": "H to 3 Mo", "MoO2F*": "Mo to 4 Mo; O to 3 Mo (×2)", "C2H6*": "no bond to the slab"}, "along_the_path": {"before": {"eV_against_the_top_on_the_structures_mesh": -0.33, "parting_Mo1–C2_Å": 2.15, "forming_C2–H12_Å": 2.48, "bonded": "Mo to 4 Mo; O to 3 Mo (×2); H to 3 Mo"}, "top": {"eV_against_the_top_on_the_structures_mesh": 0.0, "parting_Mo1–C2_Å": 2.25, "forming_C2–H12_Å": 1.53, "bonded": "Mo to 4 Mo; O to 3 Mo (×2); H to 1 Mo"}, "after": {"eV_against_the_top_on_the_structures_mesh": -0.35, "parting_Mo1–C2_Å": 2.6, "forming_C2–H12_Å": 1.15, "bonded": "Mo to 4 Mo; O to 3 Mo (×2)"}}, "at_the_top": {"bonds_to_the_slab_Å": {"Mo1–Mo(s)": [2.56, 2.58, 2.97, 3.03], "O10–Mo(s)": [2.11, 2.12, 2.22], "O11–Mo(s)": [2.1, 2.11, 2.13], "H12–Mo(s)": [2.16]}, "own_bonds_Å": {"Mo1–C2": 2.25, "C2–C5": 1.52, "Mo1–F9": 1.91, "Mo1–O10": 2.11, "Mo1–O11": 2.19, "Mo1–H12": 1.8}, "bader_charge_e": -1.91, "bader_charges_e": {"Mo1": 1.24, "C2": -0.23, "C5": 0.04, "F9": -0.65, "O10": -1.12, "O11": -1.11}, "work_function_eV": {"clean": 4.84, "with_it": 4.72}, "d_band_centre_of_the_bonded_atoms_when_clean_eV": -0.21, "largest_move_of_a_slab_atom_Å": 0.13, "wavenumbers_cm-1": "797i 46 68 97 103 133 174 189 198 250 271 330 338 366 388 404 458 468 534 589 732 915 964 1017 1156 1202 1360 1368 1429 1442 1652 2816 2919 2944 2982 3022", "structure_Å": "Mo1 0.00 0.00 2.03; C2 1.83 -0.10 3.34; H3 1.13 -0.64 4.01; H4 2.59 -0.83 3.01; C5 2.44 1.10 4.05; H6 3.16 1.62 3.39; H7 1.66 1.82 4.33; H8 2.98 0.79 4.95; F9 -0.69 1.19 3.35; O10 0.46 -1.96 1.40; O11 -2.07 -0.26 1.36; H12 1.70 0.58 1.97; Mo(s) -0.86 -1.23 -0.07; Mo(s) -1.78 1.42 0.11; Mo(s) 1.96 -1.25 0.08; Mo(s) 0.97 1.35 0.09; Mo(s) 0.14 -3.72 0.08; Mo(s) -3.54 -1.14 0.09"}}, "run_times": ["a search for a fragment's poses with the learned potential PET-MAD (75 atoms): 495 s on 16 vCPUs (AMD EPYC).", "a search for a step's saddles with the learned potential PET-MAD (76 atoms): 1,264 s on 16 vCPUs (AMD EPYC).", "rev-vdW-DF2 search for a saddle and its ends in our DFT code, with the learned potential PET-MAD choosing the steps, 2 runs (76 atoms): 631 to 1,362 s each on 16 vCPUs (Intel Xeon).", "rev-vdW-DF2 relaxation of a slab in our DFT code (64 atoms): 29 s on 16 vCPUs (AMD EPYC).", "rev-vdW-DF2 single point on a slab in our DFT code, with a search for lower electronic states, 3 runs (64 to 76 atoms): 20 to 377 s each on 16 vCPUs (AMD EPYC, Intel Xeon).", "r²SCAN+rVV10 single point on a slab in our DFT code, with a search for lower electronic states, 2 runs (64 to 76 atoms): 141 to 166 s each on 16 vCPUs (AMD EPYC).", "optB88-vdW single point on a slab in our DFT code, with a search for lower electronic states, 2 runs (64 to 76 atoms): 41 to 68 s each on 16 vCPUs (AMD EPYC).", "RPBE single point on a slab in our DFT code, with a search for lower electronic states, 2 runs (64 to 76 atoms): 45 to 56 s each on 16 vCPUs (AMD EPYC).", "searches for saddles and their ends with a learned potential, and not DFT (76 atoms): 23 s on one shared H100.", "rev-vdW-DF2 force constants of an adsorbate by finite differences in our DFT code, 2 runs (76 atoms): 715 to 721 s each on 16 vCPUs (AMD EPYC)."]}